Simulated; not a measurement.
{"series": "Core levels of the products of the adsorption of the methylchlorosilanes on bare hexagonal La₂O₃(0001)", "what_changes": "the number of Cl", "about": "These values are gathered from the members' own records, and the series may have further members that aren't given here. A pair of members is compared in the methods that have both. The methods disagree on it if two put it in opposite orders, each by more than any stated margin, and it's otherwise too close to tell if one is within that margin. Signs are counted likewise. A percentage is null where the mean size is within the margin. Agreement between methods doesn't show that they're right.", "quantities": [{"quantity": "Si 2p3/2 binding energy from the clean face's vacuum level, in eV", "methods_and_checks": ["Plane-wave PAW DFT in VASP 6.6.1, as the difference of total energies with and without a core hole, corrected on a surface for the hole's periodic images. Each functional takes the same structure, which r²SCAN+rVV10 in our DFT code relaxed, mostly from a learned potential's proposal. Each element's binding energies are tied to one measured line, so the functionals' agreement on their size shows little, and it's their changes between members that test them. The runs have a frozen core, and on our test molecules r²SCAN's 2p shifts of Al, Si, P and S were on average 6 to 7% larger than all-electron PySCF's, by up to 0.6 eV, and some metals' were off by as large a share or more. A small shift whose initial- and final-state parts nearly cancel can be off by a larger one. A member with unlike atoms of an element gives the sort that its note names. Unless the quantity names an element, that atom can be of another element from one member to the next, as the one that binds comes first. Outside metals each face has its own zero, its vacuum level, so a change of binding energy between faces includes that of their potentials, and spectra wouldn't show it as it stands. Members can differ in their site and coverage, and their own records have the known errors."], "members": [{"member": "SiMe3Cl", "note": "2p3/2 of Si in C3H9Si, bonded to 3 C, and to O of the surface; its own record has a doubt; its sort is unchecked against measurements. Its energy was slow to settle, as La₂O₃'s is without a hole too.", "r²SCAN": 105.5, "HSE06": 105.56, "PBEsol": 105.42}, {"member": "SiCl4", "note": "2p3/2 of Si in Cl3Si, bonded to 3 Cl, and to O of the surface; its own record has a doubt; its sort is unchecked against measurements. Its energy was slow to settle, as La₂O₃'s is without a hole too.", "r²SCAN": 108.19, "HSE06": 108.32, "PBEsol": 107.94}], "agreement": {"margin": 0.1, "all methods": {"on_each_member's_sign": {"agree": 2, "disagree": 0}, "on_each_pair's_order": {"agree": 1, "disagree": 0}}, "HSE06 against r²SCAN": {"on_each_member's_sign": {"agree": 2, "disagree": 0}, "on_each_pair's_order": {"agree": 1, "disagree": 0}, "mean_difference": 0.095, "mean_absolute_difference_as_percent_of_the_mean_size": 0.1, "mean_absolute_difference_in_changes_between_members_as_percent_of_their_mean_size": 2.6}, "PBEsol against r²SCAN": {"on_each_member's_sign": {"agree": 2, "disagree": 0}, "on_each_pair's_order": {"agree": 1, "disagree": 0}, "mean_difference": -0.165, "mean_absolute_difference_as_percent_of_the_mean_size": 0.2, "mean_absolute_difference_in_changes_between_members_as_percent_of_their_mean_size": 6.3}}}, {"quantity": "shift of the named atom's line from the free molecule's, in eV", "methods_and_checks": ["Plane-wave PAW DFT in VASP 6.6.1, as the difference of total energies with and without a core hole, corrected on a surface for the hole's periodic images. Each functional takes the same structure, which r²SCAN+rVV10 in our DFT code relaxed, mostly from a learned potential's proposal. Each element's binding energies are tied to one measured line, so the functionals' agreement on their size shows little, and it's their changes between members that test them. The runs have a frozen core, and on our test molecules r²SCAN's 2p shifts of Al, Si, P and S were on average 6 to 7% larger than all-electron PySCF's, by up to 0.6 eV, and some metals' were off by as large a share or more. A small shift whose initial- and final-state parts nearly cancel can be off by a larger one. A member with unlike atoms of an element gives the sort that its note names. Unless the quantity names an element, that atom can be of another element from one member to the next, as the one that binds comes first. Outside metals each face has its own zero, its vacuum level, so a change of binding energy between faces includes that of their potentials, and spectra wouldn't show it as it stands. Members can differ in their site and coverage, and their own records have the known errors."], "members": [{"member": "SiMe3Cl", "note": "2p3/2 of Si in C3H9Si, bonded to 3 C, and to O of the surface; counted from free SiMe3Cl's Si bonded to 3 C and Cl; its own record has a doubt; its sort is unchecked against measurements. Its energy was slow to settle, as La₂O₃'s is without a hole too.", "r²SCAN": -1.42, "HSE06": -1.39, "PBEsol": -1.47}, {"member": "SiCl4", "note": "2p3/2 of Si in Cl3Si, bonded to 3 Cl, and to O of the surface; counted from free SiCl4's Si bonded to 4 Cl; its own record has a doubt; its sort is unchecked against measurements. Its energy was slow to settle, as La₂O₃'s is without a hole too.", "r²SCAN": -2.01, "HSE06": -1.96, "PBEsol": -2.05}], "agreement": {"margin": 0.1, "all methods": {"on_each_member's_sign": {"agree": 2, "disagree": 0}, "on_each_pair's_order": {"agree": 1, "disagree": 0}}, "HSE06 against r²SCAN": {"on_each_member's_sign": {"agree": 2, "disagree": 0}, "on_each_pair's_order": {"agree": 1, "disagree": 0}, "mean_difference": 0.04, "mean_absolute_difference_as_percent_of_the_mean_size": 2.3, "mean_absolute_difference_in_changes_between_members_as_percent_of_their_mean_size": 3.4}, "PBEsol against r²SCAN": {"on_each_member's_sign": {"agree": 2, "disagree": 0}, "on_each_pair's_order": {"agree": 1, "disagree": 0}, "mean_difference": -0.045, "mean_absolute_difference_as_percent_of_the_mean_size": 2.6, "mean_absolute_difference_in_changes_between_members_as_percent_of_their_mean_size": 1.7}}}, {"quantity": "Cl 2p3/2 binding energy from the clean face's vacuum level, in eV", "methods_and_checks": ["Plane-wave PAW DFT in VASP 6.6.1, as the difference of total energies with and without a core hole, corrected on a surface for the hole's periodic images. Each functional takes the same structure, which r²SCAN+rVV10 in our DFT code relaxed, mostly from a learned potential's proposal. Each element's binding energies are tied to one measured line, so the functionals' agreement on their size shows little, and it's their changes between members that test them. The runs have a frozen core, and on our test molecules r²SCAN's 2p shifts of Al, Si, P and S were on average 6 to 7% larger than all-electron PySCF's, by up to 0.6 eV, and some metals' were off by as large a share or more. A small shift whose initial- and final-state parts nearly cancel can be off by a larger one. A member with unlike atoms of an element gives the sort that its note names. Unless the quantity names an element, that atom can be of another element from one member to the next, as the one that binds comes first. Outside metals each face has its own zero, its vacuum level, so a change of binding energy between faces includes that of their potentials, and spectra wouldn't show it as it stands. Members can differ in their site and coverage, and their own records have the known errors."], "members": [{"member": "SiMe3Cl", "note": "2p3/2 of Cl, bonded to 3 La of the surface; its own record has a doubt; its sort is unchecked against measurements. Its energy was slow to settle, as La₂O₃'s is without a hole too.", "r²SCAN": 202.37, "HSE06": 202.37, "PBEsol": 202.44}, {"member": "SiCl4", "note": "2p3/2 of Cl, bonded to 3 La of the surface; its own record has a doubt; its sort is unchecked against measurements. Its energy was slow to settle, as La₂O₃'s is without a hole too.", "r²SCAN": 202.31, "HSE06": 202.32, "PBEsol": 202.39}], "agreement": {"margin": 0.1, "all methods": {"on_each_member's_sign": {"agree": 2, "disagree": 0}, "on_each_pair's_order": {"agree": 0, "disagree": 0, "too_close_to_tell": 1}}, "HSE06 against r²SCAN": {"on_each_member's_sign": {"agree": 2, "disagree": 0}, "on_each_pair's_order": {"agree": 0, "disagree": 0, "too_close_to_tell": 1}, "mean_difference": 0.005, "mean_absolute_difference_as_percent_of_the_mean_size": 0.0, "mean_absolute_difference_in_changes_between_members_as_percent_of_their_mean_size": null}, "PBEsol against r²SCAN": {"on_each_member's_sign": {"agree": 2, "disagree": 0}, "on_each_pair's_order": {"agree": 0, "disagree": 0, "too_close_to_tell": 1}, "mean_difference": 0.075, "mean_absolute_difference_as_percent_of_the_mean_size": 0.0, "mean_absolute_difference_in_changes_between_members_as_percent_of_their_mean_size": null}}}, {"quantity": "shift from the substrate's own line, of a surface atom that the species has changed, in eV", "methods_and_checks": ["Plane-wave PAW DFT in VASP 6.6.1, as the difference of total energies with and without a core hole, corrected on a surface for the hole's periodic images. Each functional takes the same structure, which r²SCAN+rVV10 in our DFT code relaxed, mostly from a learned potential's proposal. Each element's binding energies are tied to one measured line, so the functionals' agreement on their size shows little, and it's their changes between members that test them. The runs have a frozen core, and on our test molecules r²SCAN's 2p shifts of Al, Si, P and S were on average 6 to 7% larger than all-electron PySCF's, by up to 0.6 eV, and some metals' were off by as large a share or more. A small shift whose initial- and final-state parts nearly cancel can be off by a larger one. A member with unlike atoms of an element gives the sort that its note names. Unless the quantity names an element, that atom can be of another element from one member to the next, as the one that binds comes first. Outside metals each face has its own zero, its vacuum level, so a change of binding energy between faces includes that of their potentials, and spectra wouldn't show it as it stands. Members can differ in their site and coverage, and their own records have the known errors."], "members": [{"member": "SiMe3Cl", "note": "1s of surface O bonded to 3 La, and to Si of the species; its own record has a doubt; its sort is unchecked against measurements. Its energy was slow to settle, as La₂O₃'s is without a hole too.", "r²SCAN": 2.09, "HSE06": 2.16, "PBEsol": 1.88}, {"member": "SiCl4", "note": "1s of surface O bonded to 3 La, and to Si of the species; its own record has a doubt; its sort is unchecked against measurements. Its energy was slow to settle, as La₂O₃'s is without a hole too.", "r²SCAN": 2.89, "HSE06": 2.97, "PBEsol": 2.65}], "agreement": {"margin": 0.1, "all methods": {"on_each_member's_sign": {"agree": 2, "disagree": 0}, "on_each_pair's_order": {"agree": 1, "disagree": 0}}, "HSE06 against r²SCAN": {"on_each_member's_sign": {"agree": 2, "disagree": 0}, "on_each_pair's_order": {"agree": 1, "disagree": 0}, "mean_difference": 0.075, "mean_absolute_difference_as_percent_of_the_mean_size": 3.0, "mean_absolute_difference_in_changes_between_members_as_percent_of_their_mean_size": 1.2}, "PBEsol against r²SCAN": {"on_each_member's_sign": {"agree": 2, "disagree": 0}, "on_each_pair's_order": {"agree": 1, "disagree": 0}, "mean_difference": -0.225, "mean_absolute_difference_as_percent_of_the_mean_size": 9.0, "mean_absolute_difference_in_changes_between_members_as_percent_of_their_mean_size": 3.8}}}]}